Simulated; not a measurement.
{"formula": "RbYSiO4", "space_group": "P2_1/m", "property": "spin–orbit splittings at the band edges", "method": {"name": "r²SCAN with spin–orbit coupling", "program": "dft", "known_error": "In our tests on 11 semiconductors with no atom heavier than tellurium, r²SCAN's split-off energies were typically 5% under the measured ones (in Carrier and Wei, arXiv:cond-mat/0403409), while its gaps are usually too narrow, and its spin splittings have had only one test against measurement (Sakano et al., arXiv:1205.3005)."}, "notes": ["The bands, and so the gap, were made self-consistent with spin–orbit coupling, with no atom moved.", "The crystal has an inversion, which with time reversal keeps every level twofold, so no band's spins are split.", "The remaining notes are on the crystal's structure and ground state.", "The gap in r²SCAN is typically 20 to 30% too narrow, by our tests."], "structure": {"cell": {"a": 5.554, "b": 5.612, "c": 7.566, "beta": 107.43}, "sites": [["Rb", "2e", 0.1962, 0.25, 0.4318], ["Y", "2e", 0.2803, 0.25, 0.9571], ["Si", "2e", 0.7384, 0.25, 0.8405], ["O", "2e", 0.9188, 0.25, 0.7077], ["O", "2e", 0.9291, 0.25, 0.0523], ["O", "4f", 0.4556, 0.5237, 0.1795]], "relaxed_in": "r²SCAN", "starting_structure": "a calculated one from the Alexandria database"}, "values": {"r²SCAN_gap_without_the_coupling_eV": 5.31, "r²SCAN_gap_with_the_coupling_eV": 5.32, "valence_top_at": "Γ", "conduction_bottom_at": "Γ", "valence_spin_splitting_meV": 0, "valence_spin_splitting_coefficient_α_eV_Å": 0, "conduction_spin_splitting_meV": 0, "conduction_spin_splitting_coefficient_α_eV_Å": 0}, "ground_state": {"method": "r²SCAN", "program": "dft", "energy_above_hull_meV_per_atom": 29, "magnetic_order": "none"}, "notes_on_the_results": {"notes": ["Without the coupling, neither edge is a threefold level that lies clear of the other bands, so no split-off energy is given."]}, "run_times": {"this_property": ["r²SCAN+SOC single point with band energies (14 atoms, 48 k-points, with a search for the band edges over many further k-points): 7 s on 16 vCPUs (AMD EPYC)."]}}